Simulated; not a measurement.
{"material": "amorphous SiO₂/largely crystalline HfO₂ with an oxide layer of 50% Pm and 50% Zr, at 3.6×10¹⁴ cations/cm²", "family": "thinner and thicker dipole layers between amorphous silica and largely crystalline hafnia", "design": {"dopant": "Pm", "codopant": "Zr", "share": 50, "cations": 4}, "added_cations_1e14_per_cm2": {"Pm": 1.81, "Zr": 1.81}, "method": "Learned potentials made this structure. NEP89 quenched the two films, and PET-MAD relaxed them, and then, with every mass set to 25 u, melted the middle of the stack at 5000 K, held it at 3200 K for 4.5 ps, cooled it to 1400 K in 9 ps and then to 100 K, and relaxed it. r²SCAN in our DFT code at 500 eV (PAW, Γ point, dipole correction) then relaxed it for up to 12 steps, towards 0.12 eV/Å. Atoms tagged 0 stayed where the potentials put them, and those tagged 2 moved as one body. The undoped stacks' and crystalline oxides' values were calculated beforehand in our DFT code, with the same PAW files. A threshold shift is the vacuum step of a blank, which is the same stack with a layer of HfO₂, less this stack's. The learned potential is poor for open 4f shells, so it melted La in place of Pm, and only the DFT relaxation tells the two apart. There Pm is trivalent, with its 4f electrons held in the core, so their levels are left out of the gap. The blank's layer has as many cations as this one. What HSE06 adds to the blank is taken from a blank with eight. No cell was tested for whether bonds still join the silica to the hafnia.", "check_against_measurements": "At this dose the method failed its check. With La, Al and Y, mean shifts from the blank were 0.165 V off, where predicting no shift gives 0.166, though the three came out in the measured order. From the stack with no layer, which wasn't the check's zero, they were 0.05 V off. The measured values were interpolated or scaled from other doses, and the other elements and quantities are unchecked at this one. No measured shift was compared for Pm. No measured shift was compared for Zr.", "limits": "There is no silicon channel, gate metal or fixed charge, and the layer was put at the interface by hand. The potentials have no explicit long-range electrostatics. PET-MAD's energies favour large dipoles more than r²SCAN's do, so it probably exaggerates differences between layers. The slab's free faces can set its gap. The melt's height is fixed by an assumed volume for each oxide, which the added thickness mostly repeats.", "note": "This is one small glass. Its step scatters from glass to glass by 0.6 to 1.2 V, depending on the layer, so only the mean of many is a prediction. A state's shares are as our DFT code divides it among the atoms, and another division would give other shares.", "caution": "Some of these results are doubtful; see the notes after them.", "zero_of_the_shifts": "The blank only adds HfO₂ to HfO₂, which should shift nothing, yet its vacuum step lies 0.21 ± 0.05 V from that of the stack with no layer, for an unknown cause. So the zero of these shifts is unsure by about that much, and those from the blank were mostly more negative than the measured ones.", "threshold_shift_of_all_cells_V": {"mean": -0.258, "standard_error": 0.069, "cells": 127, "mean_from_the_stack_with_no_layer": -0.045}, "r2SCAN": {"vacuum_step_hafnia_less_silica_eV": -0.924, "slab_gap_eV": 3.669, "highest_filled_state_shares": {"O": 0.94, "Si": 0.01, "Hf": 0.03, "Pm": 0.02, "Zr": 0.0}, "lowest_empty_state_shares": {"O": 0.44, "Si": 0.01, "Hf": 0.54, "Pm": 0.0, "Zr": 0.0}, "threshold_shift_V": 0.001, "largest_force_left_eV_per_angstrom": 0.085, "dopants": {"Pm": {"effective_coordination_number": 5.17, "oxygen_bond_angstrom": 2.345, "share_of_its_oxygens_on_Si": 0.33, "share_of_its_oxygens_on_Hf": 0.67}, "Zr": {"effective_coordination_number": 5.23, "oxygen_bond_angstrom": 2.092, "share_of_its_oxygens_on_Si": 0.42, "share_of_its_oxygens_on_Hf": 0.67}}, "Si_O_Si_bridges": 39, "oxygens_on_one_Si": 19, "O_O_bonds": 0}, "structure_from_the_learned_potentials": {"cell_angstrom": [10.5, 10.5, 28.0], "elements": "O O Si Si Si O O O Si O O Si O O Si O Si O Si Si O O O O O Si O Si O O O O Si O Si Si O O Si O O O O Si O O O O O O Si O O Si O O O O O O Si O Si O Si Si O O O Si Si O O O O O O O Hf O O Hf O Hf O Hf Hf O Hf O Hf Hf O O Hf O O O Hf O O O O O O Hf O O Hf O O Hf O O Hf O Hf O Hf O Hf Hf Hf O Hf O Hf O O O Hf O O O O O O O O O Hf O O Hf Pm O O O O O Zr Zr O Pm O", "tags": "11100011100110011011101000011110000000100010011110101111001111101011100022111121112122111221121122212221122111211111211112212211121212112211111211111111111", "positions_angstrom": [[3.062, 7.631, 11.236], [9.272, 0.514, 10.745], [0.478, 8.605, 12.742], [5.177, 0.056, 6.834], [10.236, 8.836, 7.219], [8.065, 0.122, 8.533], [6.792, 4.74, 13.768], [2.253, 9.11, 9.276], [6.61, 9.014, 14.843], [1.141, 4.42, 7.613], [4.697, 5.555, 5.653], [3.315, 4.193, 14.444], [6.612, 9.765, 13.407], [2.021, 5.082, 5.248], [1.091, 3.98, 6.047], [0.544, 8.228, 11.169], [5.532, 0.181, 12.578], [6.965, 6.523, 6.796], [8.926, 9.874, 9.67], [4.8, 4.072, 9.317], [1.399, 6.46, 9.518], [5.476, 10.496, 8.397], [8.037, 6.679, 9.207], [4.266, 1.364, 6.434], [8.49, 2.088, 6.804], [3.159, 6.142, 5.779], [2.283, 10.496, 5.463], [5.158, 0.914, 9.707], [2.396, 8.437, 16.026], [0.15, 10.194, 12.836], [5.367, 4.614, 10.699], [9.384, 10.019, 6.424], [2.674, 8.983, 5.977], [4.204, 9.258, 6.554], [2.622, 1.268, 6.447], [8.585, 3.684, 6.46], [8.774, 4.814, 7.64], [2.877, 6.382, 7.366], [2.281, 0.232, 9.443], [6.706, 0.15, 6.227], [2.934, 7.616, 5.095], [1.292, 8.655, 6.808], [0.125, 2.259, 12.363], [8.154, 0.487, 6.955], [1.854, 2.555, 5.868], [8.095, 8.797, 10.528], [3.166, 4.494, 9.241], [7.682, 9.666, 15.986], [5.153, 2.479, 9.278], [9.471, 7.399, 7.027], [0.728, 0.407, 19.52], [7.084, 4.106, 5.869], [5.828, 7.283, 10.786], [0.064, 0.848, 11.65], [6.007, 0.482, 11.027], [4.138, 9.802, 12.576], [10.009, 3.853, 5.614], [5.543, 4.683, 8.017], [5.425, 1.62, 13.316], [1.547, 5.957, 13.438], [7.399, 7.334, 10.553], [3.028, 5.525, 15.383], [1.823, 7.89, 10.238], [2.164, 1.002, 8.007], [3.511, 8.305, 12.67], [2.068, 5.464, 8.429], [1.229, 0.75, 10.524], [3.649, 0.622, 10.151], [7.692, 3.337, 16.616], [8.352, 6.4, 7.659], [6.032, 5.204, 6.543], [10.206, 9.215, 8.8], [9.422, 3.351, 21.261], [1.917, 10.212, 20.642], [1.982, 1.541, 19.176], [5.712, 9.198, 18.32], [5.175, 9.005, 15.542], [3.055, 8.36, 19.102], [3.359, 8.612, 21.09], [9.749, 4.573, 13.33], [4.941, 3.877, 18.084], [8.549, 6.038, 13.713], [10.001, 8.695, 22.905], [5.893, 3.689, 19.933], [1.947, 1.617, 22.567], [3.128, 1.575, 20.904], [3.461, 5.15, 17.334], [5.066, 5.731, 20.043], [1.063, 10.08, 16.479], [4.176, 3.394, 21.056], [8.734, 1.432, 21.056], [8.699, 7.849, 16.52], [9.669, 7.667, 18.254], [6.858, 4.768, 21.801], [6.025, 0.091, 19.905], [2.418, 5.117, 19.09], [9.813, 7.045, 21.019], [7.26, 7.758, 22.832], [5.984, 6.632, 21.88], [9.369, 6.035, 15.761], [9.928, 10.187, 20.765], [1.552, 3.567, 20.767], [2.028, 8.663, 22.72], [6.819, 2.086, 20.683], [4.529, 7.248, 13.294], [0.674, 6.938, 22.48], [1.771, 6.827, 20.782], [10.06, 0.883, 16.293], [5.962, 7.222, 18.851], [10.266, 3.609, 17.16], [1.94, 5.042, 22.79], [4.177, 2.044, 17.225], [10.466, 8.567, 15.79], [5.891, 1.476, 16.3], [6.324, 2.826, 14.597], [10.161, 1.694, 19.467], [8.767, 5.255, 21.021], [0.689, 9.807, 18.358], [1.01, 3.407, 18.697], [10.209, 5.129, 19.253], [0.819, 6.843, 18.892], [3.071, 5.188, 21.081], [0.559, 3.4, 22.461], [3.983, 4.523, 13.012], [8.43, 8.555, 21.427], [9.943, 1.435, 22.748], [3.991, 8.904, 17.131], [7.694, 4.444, 19.316], [8.006, 1.807, 14.638], [7.427, 10.348, 21.424], [1.282, 6.931, 15.144], [9.964, 5.226, 22.801], [1.433, 6.238, 17.117], [5.444, 8.403, 20.643], [7.487, 7.001, 20.354], [7.364, 6.605, 17.534], [3.989, 6.778, 22.142], [4.355, 0.036, 21.328], [2.474, 3.257, 17.266], [7.608, 0.632, 18.635], [7.905, 1.125, 16.72], [4.708, 1.488, 19.137], [4.534, 6.861, 17.44], [0.735, 10.285, 22.354], [1.323, 4.39, 12.082], [4.403, 3.406, 15.44], [7.822, 6.437, 11.885], [3.057, 0.317, 16.849], [2.004, 8.495, 13.436], [1.977, 3.321, 14.174], [5.541, 5.789, 12.282], [8.638, 4.779, 17.532], [7.39, 7.572, 14.747], [10.192, 2.775, 14.759], [10.021, 7.576, 13.513]]}, "structure_after_r2SCAN": {"cell_angstrom": [10.5, 10.5, 28.0], "elements": "O O Si Si Si O O O Si O O Si O O Si O Si O Si Si O O O O O Si O Si O O O O Si O Si Si O O Si O O O O Si O O O O O O Si O O Si O O O O O O Si O Si O Si Si O O O Si Si O O O O O O O Hf O O Hf O Hf O Hf Hf O Hf O Hf Hf O O Hf O O O Hf O O O O O O Hf O O Hf O O Hf O O Hf O Hf O Hf O Hf Hf Hf O Hf O Hf O O O Hf O O O O O O O O O Hf O O Hf Pm O O O O O Zr Zr O Pm O", "tags": "11100011100110011011101000011110000000100010011110101111001111101011100022111121112122111221121122212221122111211111211112212211121212112211111211111111111", "positions_angstrom": [[3.19, 7.705, 11.169], [9.326, 0.602, 10.726], [0.598, 8.698, 12.695], [5.177, 0.056, 6.834], [10.236, 8.836, 7.219], [8.065, 0.122, 8.533], [6.944, 4.811, 13.691], [2.316, 9.114, 9.2], [6.913, 9.116, 14.715], [1.141, 4.42, 7.613], [4.697, 5.555, 5.653], [3.499, 4.239, 14.376], [6.88, 9.814, 13.253], [2.021, 5.082, 5.248], [1.091, 3.98, 6.047], [0.665, 8.324, 11.126], [5.727, 0.205, 12.504], [6.965, 6.523, 6.796], [8.967, 9.931, 9.675], [4.81, 4.085, 9.32], [1.451, 6.476, 9.533], [5.476, 10.496, 8.397], [8.075, 6.713, 9.198], [4.266, 1.364, 6.434], [8.49, 2.088, 6.804], [3.159, 6.142, 5.779], [2.283, 10.496, 5.463], [5.181, 0.932, 9.689], [2.726, 8.579, 15.912], [0.234, 10.272, 12.808], [5.439, 4.649, 10.662], [9.384, 10.019, 6.424], [2.674, 8.983, 5.977], [4.204, 9.258, 6.554], [2.622, 1.268, 6.447], [8.585, 3.684, 6.46], [8.774, 4.814, 7.64], [2.877, 6.382, 7.366], [2.329, 0.227, 9.428], [6.706, 0.15, 6.227], [2.934, 7.616, 5.095], [1.292, 8.655, 6.808], [0.294, 2.329, 12.331], [8.154, 0.487, 6.955], [1.854, 2.555, 5.868], [8.164, 8.852, 10.549], [3.165, 4.501, 9.263], [8.007, 9.792, 15.817], [5.135, 2.493, 9.263], [9.471, 7.399, 7.027], [1.123, 0.592, 19.357], [7.084, 4.106, 5.869], [5.908, 7.328, 10.78], [0.136, 0.916, 11.626], [6.114, 0.52, 10.942], [4.335, 9.832, 12.549], [10.009, 3.853, 5.614], [5.543, 4.683, 8.017], [5.631, 1.645, 13.235], [1.707, 6.052, 13.384], [7.481, 7.391, 10.542], [3.307, 5.602, 15.278], [1.92, 7.92, 10.204], [2.164, 1.002, 8.007], [3.657, 8.359, 12.605], [2.068, 5.464, 8.429], [1.271, 0.739, 10.493], [3.686, 0.618, 10.162], [8.155, 3.456, 16.409], [8.352, 6.4, 7.659], [6.032, 5.204, 6.543], [10.206, 9.215, 8.8], [9.802, 3.54, 21.112], [2.296, 10.4, 20.494], [2.379, 1.723, 19.02], [6.065, 9.388, 18.173], [5.482, 9.188, 15.405], [3.437, 8.549, 18.969], [3.738, 8.801, 20.942], [9.945, 4.657, 13.24], [5.315, 4.071, 17.915], [8.735, 6.108, 13.629], [10.38, 8.884, 22.757], [6.263, 3.864, 19.772], [2.326, 1.806, 22.419], [3.507, 1.764, 20.756], [3.817, 5.351, 17.223], [5.446, 5.919, 19.9], [1.41, 10.247, 16.284], [4.556, 3.582, 20.908], [9.113, 1.621, 20.908], [9.041, 7.999, 16.382], [10.025, 7.892, 18.118], [7.237, 4.956, 21.653], [6.4, 0.273, 19.764], [2.784, 5.319, 18.96], [10.192, 7.234, 20.871], [7.639, 7.947, 22.684], [6.364, 6.82, 21.732], [9.698, 6.184, 15.65], [10.307, 10.375, 20.617], [1.931, 3.756, 20.619], [2.407, 8.852, 22.572], [7.206, 2.266, 20.519], [4.63, 7.279, 13.261], [1.053, 7.127, 22.332], [2.15, 7.016, 20.634], [10.38, 1.042, 16.128], [6.322, 7.418, 18.706], [10.659, 3.792, 16.992], [2.319, 5.231, 22.642], [4.496, 2.207, 17.112], [10.792, 8.734, 15.641], [6.242, 1.662, 16.211], [6.578, 2.867, 14.452], [10.561, 1.883, 19.323], [9.146, 5.444, 20.873], [1.074, 10.01, 18.178], [1.371, 3.598, 18.553], [10.56, 5.314, 19.1], [1.154, 7.034, 18.773], [3.45, 5.377, 20.933], [0.938, 3.589, 22.313], [4.043, 4.556, 12.886], [8.809, 8.744, 21.279], [10.322, 1.624, 22.6], [4.315, 9.079, 16.991], [8.066, 4.598, 19.163], [8.274, 1.888, 14.458], [7.806, 10.537, 21.276], [1.557, 7.044, 15.057], [10.343, 5.414, 22.653], [1.763, 6.4, 17.018], [5.823, 8.592, 20.495], [7.864, 7.196, 20.208], [7.739, 6.769, 17.432], [4.368, 6.967, 21.994], [4.734, 0.225, 21.18], [2.848, 3.451, 17.174], [8.002, 0.773, 18.491], [8.25, 1.233, 16.571], [5.088, 1.693, 19.017], [4.902, 7.047, 17.298], [1.114, 10.474, 22.206], [1.544, 4.379, 12.114], [4.64, 3.437, 15.272], [7.931, 6.486, 11.842], [3.401, 0.486, 16.7], [2.144, 8.6, 13.355], [2.128, 3.393, 14.167], [5.654, 5.831, 12.243], [9.004, 4.926, 17.383], [7.621, 7.646, 14.682], [10.353, 2.926, 14.681], [10.134, 7.664, 13.432]]}, "notes_on_the_results": {"known_limit": "Where our DFT code holds a lanthanide's 4f shell in the core, it uses pslibrary's PAW files with an added f projector. That projector was set by agreement with VASP, so a repeat in VASP isn't wholly independent. "}, "run_times": ["melt and quench of 2 cells with the learned potential PET-MAD, 64 runs (155 atoms): 2,363 to 4,359 s each on 4 vCPUs (AMD EPYC, Intel Xeon).", "r²SCAN relaxation in our DFT code, 127 runs (155 atoms): 109 to 729 s each on 16 vCPUs (AMD EPYC, Intel Xeon).", "HSE06 single point in our DFT code, 4 runs (155 atoms): 402 to 594 s each on 16 vCPUs (AMD EPYC)."]}